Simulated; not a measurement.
{"formula": "SrMgP3O2N5", "space_group": "P2_1/c", "property": "infrared spectrum", "method": {"name": "r²SCAN, from the harmonic vibrations at Γ and the Born charges", "program": "dft", "known_error": "In our tests of r²SCAN on 200 measured infrared and Raman lines of 41 crystals, half of the frequencies were within 1.6% and nine in ten within 7%, soft ones worst, but no intensity was compared with a measurement."}, "notes": ["By symmetry, the optical modes are 36Ag + 36Bg, seen in Raman spectra alone; and 35Au + 34Bu, seen in infrared spectra alone.", "Only a few kinds of bond are examined in naming a mode's motion, so it may also stretch others.", "The lines are at their harmonic, transverse frequencies. Stability away from Γ wasn't calculated. Intensities are areas, averaged over directions and for a mole of the formula as it's written. A relative one has the largest as 100, and is null where symmetry forbids the line. Brackets give the direction of the field that is absorbed. Only the main shares of the kinetic energy are given.", "The remaining notes are on the crystal's structure and ground state.", "The gap in r²SCAN is typically 20 to 30% too narrow, by our tests."], "values": {"infrared_active_lines": 69, "strongest_line_cm-1": 1046, "its_intensity_km_per_mol": 2704, "total_intensity_km_per_mol": 13250, "highest_polar_longitudinal_frequency_cm-1": 1234, "lines": [{"frequency_cm-1": 83, "symmetry": "Bg", "relative_intensity": null, "raman_active": true, "kinetic_energy": "Sr 74%"}, {"frequency_cm-1": 86, "symmetry": "Ag", "relative_intensity": null, "raman_active": true, "kinetic_energy": "Sr 84%"}, {"frequency_cm-1": 92, "symmetry": "Ag", "relative_intensity": null, "raman_active": true, "kinetic_energy": "Sr 88%"}, {"frequency_cm-1": 92, "symmetry": "Bu (⊥ b)", "relative_intensity": 0, "raman_active": false, "kinetic_energy": "Sr 85%"}, {"frequency_cm-1": 95, "symmetry": "Au (∥ b)", "relative_intensity": 0, "raman_active": false, "kinetic_energy": "Sr 90%"}, {"frequency_cm-1": 98, "symmetry": "Bg", "relative_intensity": null, "raman_active": true, "kinetic_energy": "Sr 82%"}, {"frequency_cm-1": 99, "symmetry": "Au (∥ b)", "relative_intensity": 0, "raman_active": false, "kinetic_energy": "Sr 72%"}, {"frequency_cm-1": 113, "symmetry": "Bg", "relative_intensity": null, "raman_active": true, "kinetic_energy": "Sr 86%"}, {"frequency_cm-1": 116, "symmetry": "Ag", "relative_intensity": null, "raman_active": true, "kinetic_energy": "Sr 64%"}, {"frequency_cm-1": 119, "symmetry": "Bu (⊥ b)", "relative_intensity": 4, "raman_active": false, "kinetic_energy": "Sr 65%"}, {"frequency_cm-1": 124, "symmetry": "Ag", "relative_intensity": null, "raman_active": true, "kinetic_energy": "N 36%, Sr 26%, P 19%"}, {"frequency_cm-1": 124, "symmetry": "Bu (⊥ b)", "relative_intensity": 4, "raman_active": false, "kinetic_energy": "Sr 68%"}, {"frequency_cm-1": 135, "symmetry": "Au (∥ b)", "relative_intensity": 3, "raman_active": false, "kinetic_energy": "Sr 63%"}, {"frequency_cm-1": 143, "symmetry": "Bg", "relative_intensity": null, "raman_active": true, "kinetic_energy": "N 44%, P 24%, Sr 20%"}, {"frequency_cm-1": 149, "symmetry": "Au (∥ b)", "relative_intensity": 0, "raman_active": false, "kinetic_energy": "P 28%, Sr 27%, N 23%"}, {"frequency_cm-1": 159, "symmetry": "Bg", "relative_intensity": null, "raman_active": true, "kinetic_energy": "N 32%, P 22%, Sr 21%"}, {"frequency_cm-1": 162, "symmetry": "Ag", "relative_intensity": null, "raman_active": true, "kinetic_energy": "N 53%, P 22%"}, {"frequency_cm-1": 168, "symmetry": "Bu (⊥ b)", "relative_intensity": 0, "raman_active": false, "kinetic_energy": "P 26%, N 23%, O 22%"}, {"frequency_cm-1": 175, "symmetry": "Bg", "relative_intensity": null, "raman_active": true, "kinetic_energy": "N 37%, O 26%, Mg 18%"}, {"frequency_cm-1": 186, "symmetry": "Au (∥ b)", "relative_intensity": 0, "raman_active": false, "kinetic_energy": "N 31%, P 23%, O 19%"}, {"frequency_cm-1": 187, "symmetry": "Ag", "relative_intensity": null, "raman_active": true, "kinetic_energy": "N 58%"}, {"frequency_cm-1": 198, "symmetry": "Bu (⊥ b)", "relative_intensity": 3, "raman_active": false, "kinetic_energy": "N 29%, Mg 27%, P 22%"}, {"frequency_cm-1": 201, "symmetry": "Ag", "relative_intensity": null, "raman_active": true, "kinetic_energy": "P 32%, O 29%, N 26%"}, {"frequency_cm-1": 204, "symmetry": "Au (∥ b)", "relative_intensity": 0, "raman_active": false, "kinetic_energy": "N 61%"}, {"frequency_cm-1": 214, "symmetry": "Ag", "relative_intensity": null, "raman_active": true, "kinetic_energy": "Mg 41%, O 24%, P 20%"}, {"frequency_cm-1": 216, "symmetry": "Bg", "relative_intensity": null, "raman_active": true, "kinetic_energy": "N 42%, P 23%, O 19%"}, {"frequency_cm-1": 216, "symmetry": "Bu (⊥ b)", "relative_intensity": 0, "raman_active": false, "kinetic_energy": "O 43%, N 32%, P 17%"}, {"frequency_cm-1": 221, "symmetry": "Au (∥ b)", "relative_intensity": 0, "raman_active": false, "kinetic_energy": "O 59%, P 17%"}, {"frequency_cm-1": 240, "symmetry": "Bg", "relative_intensity": null, "raman_active": true, "kinetic_energy": "N 33%, O 31%, P 31%"}, {"frequency_cm-1": 247, "symmetry": "Au (∥ b)", "relative_intensity": 0, "raman_active": false, "kinetic_energy": "Mg 45%, P 23%, O 16%"}, {"frequency_cm-1": 249, "symmetry": "Ag", "relative_intensity": null, "raman_active": true, "kinetic_energy": "Mg 58%"}, {"frequency_cm-1": 251, "symmetry": "Bg", "relative_intensity": null, "raman_active": true, "kinetic_energy": "N 37%, P 30%, O 21%"}, {"frequency_cm-1": 263, "symmetry": "Au (∥ b)", "relative_intensity": 0, "raman_active": false, "kinetic_energy": "Mg 36%, N 32%, P 21%"}, {"frequency_cm-1": 266, "symmetry": "Bu (⊥ b)", "relative_intensity": 1, "raman_active": false, "kinetic_energy": "N 48%, Mg 24%, O 15%"}, {"frequency_cm-1": 267, "symmetry": "Bg", "relative_intensity": null, "raman_active": true, "kinetic_energy": "Mg 42%, N 23%, O 20%"}, {"frequency_cm-1": 276, "symmetry": "Ag", "relative_intensity": null, "raman_active": true, "kinetic_energy": "O 42%, N 24%, P 17%"}, {"frequency_cm-1": 277, "symmetry": "Bu (⊥ b)", "relative_intensity": 2, "raman_active": false, "kinetic_energy": "Mg 46%, O 31%"}, {"frequency_cm-1": 288, "symmetry": "Bg", "relative_intensity": null, "raman_active": true, "kinetic_energy": "Mg 52%, P 19%, N 17%"}, {"frequency_cm-1": 289, "symmetry": "Ag", "relative_intensity": null, "raman_active": true, "kinetic_energy": "P 42%, N 25%, O 19%"}, {"frequency_cm-1": 297, "symmetry": "Bu (⊥ b)", "relative_intensity": 3, "raman_active": false, "kinetic_energy": "N 45%, Mg 29%, O 16%"}, {"frequency_cm-1": 303, "symmetry": "Au (∥ b)", "relative_intensity": 0, "raman_active": false, "kinetic_energy": "O 38%, N 34%, Mg 17%"}, {"frequency_cm-1": 312, "symmetry": "Bg", "relative_intensity": null, "raman_active": true, "kinetic_energy": "Mg 32%, P 23%, N 23%"}, {"frequency_cm-1": 320, "symmetry": "Au (∥ b)", "relative_intensity": 1, "raman_active": false, "kinetic_energy": "N 49%, O 21%, Mg 21%"}, {"frequency_cm-1": 328, "symmetry": "Bu (⊥ b)", "relative_intensity": 3, "raman_active": false, "kinetic_energy": "N 39%, O 38%"}, {"frequency_cm-1": 328, "symmetry": "Ag", "relative_intensity": null, "raman_active": true, "kinetic_energy": "Mg 33%, N 30%, P 18%"}, {"frequency_cm-1": 330, "symmetry": "Au (∥ b)", "relative_intensity": 0, "raman_active": false, "kinetic_energy": "N 36%, O 34%, P 27%"}, {"frequency_cm-1": 335, "symmetry": "Bu (⊥ b)", "relative_intensity": 0, "raman_active": false, "kinetic_energy": "O 33%, N 26%, P 23%"}, {"frequency_cm-1": 340, "symmetry": "Ag", "relative_intensity": null, "raman_active": true, "kinetic_energy": "N 33%, O 28%, P 27%"}, {"frequency_cm-1": 353, "symmetry": "Au (∥ b)", "relative_intensity": 5, "raman_active": false, "kinetic_energy": "Mg 49%, O 23%, N 16%"}, {"frequency_cm-1": 355, "symmetry": "Ag", "relative_intensity": null, "raman_active": true, "kinetic_energy": "Mg 29%, N 27%, O 24%"}, {"frequency_cm-1": 356, "symmetry": "Bg", "relative_intensity": null, "raman_active": true, "kinetic_energy": "N 36%, O 23%, Mg 23%"}, {"frequency_cm-1": 359, "symmetry": "Bu (⊥ b)", "relative_intensity": 0, "raman_active": false, "kinetic_energy": "N 47%, O 23%, P 21%"}, {"frequency_cm-1": 362, "symmetry": "Bg", "relative_intensity": null, "raman_active": true, "kinetic_energy": "N 40%, O 33%, P 25%"}, {"frequency_cm-1": 363, "symmetry": "Bu (⊥ b)", "relative_intensity": 0, "raman_active": false, "kinetic_energy": "N 56%, Mg 23%"}, {"frequency_cm-1": 371, "symmetry": "Au (∥ b)", "relative_intensity": 0, "raman_active": false, "kinetic_energy": "N 52%, P 32%"}, {"frequency_cm-1": 381, "symmetry": "Ag", "relative_intensity": null, "raman_active": true, "kinetic_energy": "N 46%, Mg 29%, P 22%"}, {"frequency_cm-1": 394, "symmetry": "Bg", "relative_intensity": null, "raman_active": true, "kinetic_energy": "Mg 47%, P 24%, N 19%"}, {"frequency_cm-1": 403, "symmetry": "Ag", "relative_intensity": null, "raman_active": true, "kinetic_energy": "O 33%, P 32%, N 27%"}, {"frequency_cm-1": 405, "symmetry": "Au (∥ b)", "relative_intensity": 2, "raman_active": false, "kinetic_energy": "P 36%, N 35%, O 26%"}, {"frequency_cm-1": 409, "symmetry": "Bg", "relative_intensity": null, "raman_active": true, "kinetic_energy": "N 39%, O 32%, P 19%"}, {"frequency_cm-1": 410, "symmetry": "Bu (⊥ b)", "relative_intensity": 4, "raman_active": false, "kinetic_energy": "O 47%, Mg 21%, N 21%"}, {"frequency_cm-1": 432, "symmetry": "Ag", "relative_intensity": null, "raman_active": true, "kinetic_energy": "N 52%, O 24%, P 17%"}, {"frequency_cm-1": 436, "symmetry": "Bg", "relative_intensity": null, "raman_active": true, "kinetic_energy": "N 54%, O 26%, P 18%"}, {"frequency_cm-1": 439, "symmetry": "Bu (⊥ b)", "relative_intensity": 0, "raman_active": false, "kinetic_energy": "N 39%, O 25%, Mg 24%"}, {"frequency_cm-1": 442, "symmetry": "Au (∥ b)", "relative_intensity": 2, "raman_active": false, "kinetic_energy": "N 37%, P 28%, O 23%"}, {"frequency_cm-1": 453, "symmetry": "Ag", "relative_intensity": null, "raman_active": true, "kinetic_energy": "O 41%, P 23%, N 20%"}, {"frequency_cm-1": 458, "symmetry": "Bg", "relative_intensity": null, "raman_active": true, "kinetic_energy": "O 39%, P 30%, N 25%"}, {"frequency_cm-1": 462, "symmetry": "Au (∥ b)", "relative_intensity": 1, "raman_active": false, "kinetic_energy": "N 43%, O 29%, Mg 23%"}, {"frequency_cm-1": 469, "symmetry": "Bg", "relative_intensity": null, "raman_active": true, "kinetic_energy": "O 36%, P 32%, N 24%"}, {"frequency_cm-1": 471, "symmetry": "Bu (⊥ b)", "relative_intensity": 12, "raman_active": false, "kinetic_energy": "N 45%, P 40%"}, {"frequency_cm-1": 478, "symmetry": "Ag", "relative_intensity": null, "raman_active": true, "kinetic_energy": "N 52%, O 24%, P 21%"}, {"frequency_cm-1": 480, "symmetry": "Au (∥ b)", "relative_intensity": 0, "raman_active": false, "kinetic_energy": "N 62%, P 25%"}, {"frequency_cm-1": 492, "symmetry": "Ag", "relative_intensity": null, "raman_active": true, "kinetic_energy": "N 36%, P 35%, O 23%"}, {"frequency_cm-1": 500, "symmetry": "Bu (⊥ b)", "relative_intensity": 11, "raman_active": false, "kinetic_energy": "P 37%, N 36%, O 19%"}, {"frequency_cm-1": 500, "symmetry": "Au (∥ b)", "relative_intensity": 0, "raman_active": false, "kinetic_energy": "N 42%, P 30%, O 17%"}, {"frequency_cm-1": 520, "symmetry": "Bg", "relative_intensity": null, "raman_active": true, "kinetic_energy": "N 66%, P 22%"}, {"frequency_cm-1": 531, "symmetry": "Bu (⊥ b)", "relative_intensity": 20, "raman_active": false, "kinetic_energy": "N 60%, P 29%"}, {"frequency_cm-1": 538, "symmetry": "Bg", "relative_intensity": null, "raman_active": true, "kinetic_energy": "N 53%, P 22%, O 18%"}, {"frequency_cm-1": 540, "symmetry": "Au (∥ b)", "relative_intensity": 9, "raman_active": false, "kinetic_energy": "N 43%, P 41%"}, {"frequency_cm-1": 542, "symmetry": "Bu (⊥ b)", "relative_intensity": 19, "raman_active": false, "kinetic_energy": "N 46%, P 33%, O 20%"}, {"frequency_cm-1": 543, "symmetry": "Ag", "relative_intensity": null, "raman_active": true, "kinetic_energy": "N 52%, P 32%"}, {"frequency_cm-1": 564, "symmetry": "Au (∥ b)", "relative_intensity": 0, "raman_active": false, "kinetic_energy": "N 62%, P 19%, O 19%"}, {"frequency_cm-1": 567, "symmetry": "Bu (⊥ b)", "relative_intensity": 2, "raman_active": false, "kinetic_energy": "N 42%, P 41%, O 16%"}, {"frequency_cm-1": 568, "symmetry": "Bg", "relative_intensity": null, "raman_active": true, "kinetic_energy": "N 51%, P 34%"}, {"frequency_cm-1": 570, "symmetry": "Ag", "relative_intensity": null, "raman_active": true, "kinetic_energy": "N 66%, O 18%, P 15%"}, {"frequency_cm-1": 581, "symmetry": "Bu (⊥ b)", "relative_intensity": 6, "raman_active": false, "kinetic_energy": "N 49%, P 41%"}, {"frequency_cm-1": 607, "symmetry": "Ag", "relative_intensity": null, "raman_active": true, "kinetic_energy": "N 57%, P 32%"}, {"frequency_cm-1": 611, "symmetry": "Au (∥ b)", "relative_intensity": 4, "raman_active": false, "kinetic_energy": "N 45%, P 31%, O 21%"}, {"frequency_cm-1": 615, "symmetry": "Bg", "relative_intensity": null, "raman_active": true, "kinetic_energy": "N 56%, P 34%"}, {"frequency_cm-1": 622, "symmetry": "Bu (⊥ b)", "relative_intensity": 4, "raman_active": false, "kinetic_energy": "N 59%, P 31%"}, {"frequency_cm-1": 627, "symmetry": "Ag", "relative_intensity": null, "raman_active": true, "kinetic_energy": "N 49%, P 34%, O 15%"}, {"frequency_cm-1": 628, "symmetry": "Bg", "relative_intensity": null, "raman_active": true, "kinetic_energy": "N 49%, P 31%, O 20%"}, {"frequency_cm-1": 643, "symmetry": "Au (∥ b)", "relative_intensity": 1, "raman_active": false, "kinetic_energy": "N 70%, P 22%"}, {"frequency_cm-1": 691, "symmetry": "Bu (⊥ b)", "relative_intensity": 7, "raman_active": false, "kinetic_energy": "N 60%, P 35%"}, {"frequency_cm-1": 692, "symmetry": "Bg", "relative_intensity": null, "raman_active": true, "kinetic_energy": "N 69%, P 29%"}, {"frequency_cm-1": 696, "symmetry": "Ag", "relative_intensity": null, "raman_active": true, "kinetic_energy": "N 76%, P 15%"}, {"frequency_cm-1": 712, "symmetry": "Au (∥ b)", "relative_intensity": 6, "raman_active": false, "kinetic_energy": "N 54%, P 35%"}, {"frequency_cm-1": 714, "symmetry": "Bu (⊥ b)", "relative_intensity": 10, "raman_active": false, "kinetic_energy": "N 51%, P 35%"}, {"frequency_cm-1": 730, "symmetry": "Au (∥ b)", "relative_intensity": 2, "raman_active": false, "kinetic_energy": "N 61%, P 22%, O 16%"}, {"frequency_cm-1": 746, "symmetry": "Ag", "relative_intensity": null, "raman_active": true, "kinetic_energy": "N 53%, P 37%"}, {"frequency_cm-1": 762, "symmetry": "Bg", "relative_intensity": null, "raman_active": true, "kinetic_energy": "N 53%, P 36%"}, {"frequency_cm-1": 763, "symmetry": "Bu (⊥ b)", "relative_intensity": 9, "raman_active": false, "kinetic_energy": "N 63%, P 20%, O 17%"}, {"frequency_cm-1": 775, "symmetry": "Bg", "relative_intensity": null, "raman_active": true, "kinetic_energy": "N 52%, P 31%, O 17%"}, {"frequency_cm-1": 785, "symmetry": "Au (∥ b)", "relative_intensity": 6, "raman_active": false, "kinetic_energy": "P 59%, N 39%", "motion": "stretches P–N"}, {"frequency_cm-1": 808, "symmetry": "Ag", "relative_intensity": null, "raman_active": true, "kinetic_energy": "P 50%, N 43%", "motion": "stretches P–N"}, {"frequency_cm-1": 825, "symmetry": "Bu (⊥ b)", "relative_intensity": 8, "raman_active": false, "kinetic_energy": "P 62%, N 36%", "motion": "stretches P–N"}, {"frequency_cm-1": 830, "symmetry": "Au (∥ b)", "relative_intensity": 6, "raman_active": false, "kinetic_energy": "P 60%, N 39%", "motion": "stretches P–N"}, {"frequency_cm-1": 830, "symmetry": "Bg", "relative_intensity": null, "raman_active": true, "kinetic_energy": "P 56%, N 41%", "motion": "stretches P–N"}, {"frequency_cm-1": 831, "symmetry": "Ag", "relative_intensity": null, "raman_active": true, "kinetic_energy": "P 54%, N 42%", "motion": "stretches P–N"}, {"frequency_cm-1": 851, "symmetry": "Au (∥ b)", "relative_intensity": 0, "raman_active": false, "kinetic_energy": "P 52%, N 39%", "motion": "stretches P–N"}, {"frequency_cm-1": 865, "symmetry": "Ag", "relative_intensity": null, "raman_active": true, "kinetic_energy": "P 60%, N 34%", "motion": "stretches P–N"}, {"frequency_cm-1": 870, "symmetry": "Bu (⊥ b)", "relative_intensity": 5, "raman_active": false, "kinetic_energy": "P 61%, N 38%", "motion": "stretches P–N"}, {"frequency_cm-1": 875, "symmetry": "Bg", "relative_intensity": null, "raman_active": true, "kinetic_energy": "P 58%, N 39%", "motion": "stretches P–N"}, {"frequency_cm-1": 948, "symmetry": "Au (∥ b)", "relative_intensity": 42, "raman_active": false, "kinetic_energy": "O 55%, P 39%", "motion": "stretches P–O"}, {"frequency_cm-1": 950, "symmetry": "Bg", "relative_intensity": null, "raman_active": true, "kinetic_energy": "O 57%, P 39%", "motion": "stretches P–O"}, {"frequency_cm-1": 950, "symmetry": "Bu (⊥ b)", "relative_intensity": 5, "raman_active": false, "kinetic_energy": "O 56%, P 38%", "motion": "stretches P–O"}, {"frequency_cm-1": 957, "symmetry": "Ag", "relative_intensity": null, "raman_active": true, "kinetic_energy": "O 55%, P 41%", "motion": "stretches P–O"}, {"frequency_cm-1": 984, "symmetry": "Au (∥ b)", "relative_intensity": 15, "raman_active": false, "kinetic_energy": "O 52%, P 42%", "motion": "stretches P–O"}, {"frequency_cm-1": 991, "symmetry": "Bu (⊥ b)", "relative_intensity": 7, "raman_active": false, "kinetic_energy": "O 52%, P 43%", "motion": "stretches P–O"}, {"frequency_cm-1": 1004, "symmetry": "Ag", "relative_intensity": null, "raman_active": true, "kinetic_energy": "N 44%, P 30%, O 27%", "motion": "stretches P–N"}, {"frequency_cm-1": 1006, "symmetry": "Ag", "relative_intensity": null, "raman_active": true, "kinetic_energy": "N 41%, P 30%, O 29%", "motion": "stretches P–N and P–O"}, {"frequency_cm-1": 1012, "symmetry": "Au (∥ b)", "relative_intensity": 23, "raman_active": false, "kinetic_energy": "N 81%, P 18%", "motion": "stretches P–N"}, {"frequency_cm-1": 1016, "symmetry": "Bg", "relative_intensity": null, "raman_active": true, "kinetic_energy": "N 72%, P 21%", "motion": "stretches P–N"}, {"frequency_cm-1": 1031, "symmetry": "Bu (⊥ b)", "relative_intensity": 74, "raman_active": false, "kinetic_energy": "N 82%, P 17%", "motion": "stretches P–N"}, {"frequency_cm-1": 1032, "symmetry": "Bg", "relative_intensity": null, "raman_active": true, "kinetic_energy": "O 43%, P 38%, N 19%", "motion": "stretches P–O"}, {"frequency_cm-1": 1040, "symmetry": "Ag", "relative_intensity": null, "raman_active": true, "kinetic_energy": "N 81%, P 18%", "motion": "stretches P–N"}, {"frequency_cm-1": 1046, "symmetry": "Bu (⊥ b)", "relative_intensity": 100, "raman_active": false, "kinetic_energy": "N 81%, P 19%", "motion": "stretches P–N"}, {"frequency_cm-1": 1054, "symmetry": "Au (∥ b)", "relative_intensity": 5, "raman_active": false, "kinetic_energy": "N 80%, P 19%", "motion": "stretches P–N"}, {"frequency_cm-1": 1080, "symmetry": "Ag", "relative_intensity": null, "raman_active": true, "kinetic_energy": "N 82%, P 17%", "motion": "stretches P–N"}, {"frequency_cm-1": 1081, "symmetry": "Bg", "relative_intensity": null, "raman_active": true, "kinetic_energy": "N 81%, P 17%", "motion": "stretches P–N"}, {"frequency_cm-1": 1140, "symmetry": "Bg", "relative_intensity": null, "raman_active": true, "kinetic_energy": "N 78%, P 20%", "motion": "stretches P–N"}, {"frequency_cm-1": 1147, "symmetry": "Bu (⊥ b)", "relative_intensity": 5, "raman_active": false, "kinetic_energy": "N 79%, P 18%", "motion": "stretches P–N"}, {"frequency_cm-1": 1163, "symmetry": "Au (∥ b)", "relative_intensity": 4, "raman_active": false, "kinetic_energy": "N 88%", "motion": "stretches P–N"}, {"frequency_cm-1": 1170, "symmetry": "Ag", "relative_intensity": null, "raman_active": true, "kinetic_energy": "N 87%", "motion": "stretches P–N"}, {"frequency_cm-1": 1171, "symmetry": "Bg", "relative_intensity": null, "raman_active": true, "kinetic_energy": "N 89%", "motion": "stretches P–N"}, {"frequency_cm-1": 1171, "symmetry": "Au (∥ b)", "relative_intensity": 4, "raman_active": false, "kinetic_energy": "N 78%, P 19%", "motion": "stretches P–N"}, {"frequency_cm-1": 1174, "symmetry": "Ag", "relative_intensity": null, "raman_active": true, "kinetic_energy": "N 89%", "motion": "stretches P–N"}, {"frequency_cm-1": 1179, "symmetry": "Bu (⊥ b)", "relative_intensity": 0, "raman_active": false, "kinetic_energy": "N 84%, P 15%", "motion": "stretches P–N"}, {"frequency_cm-1": 1189, "symmetry": "Bu (⊥ b)", "relative_intensity": 11, "raman_active": false, "kinetic_energy": "N 85%", "motion": "stretches P–N"}, {"frequency_cm-1": 1192, "symmetry": "Bg", "relative_intensity": null, "raman_active": true, "kinetic_energy": "N 79%, P 19%", "motion": "stretches P–N"}, {"frequency_cm-1": 1198, "symmetry": "Au (∥ b)", "relative_intensity": 2, "raman_active": false, "kinetic_energy": "N 81%, P 18%", "motion": "stretches P–N"}]}, "structure": {"cell": {"a": 6.942, "b": 6.622, "c": 13.954, "beta": 118.42}, "sites": [["Sr", "4e", 0.0188, 0.2457, 0.3935], ["Mg", "4e", 0.4797, 0.0065, 0.115], ["P", "4e", 0.2242, 0.2406, 0.7102], ["P", "4e", 0.2408, 0.7245, 0.9116], ["P", "4e", 0.4366, 0.5172, 0.1195], ["O", "4e", 0.2125, 0.0917, 0.1298], ["O", "4e", 0.2788, 0.55, 0.4502], ["N", "4e", 0.0142, 0.6997, 0.7992], ["N", "4e", 0.2295, 0.5822, 0.0029], ["N", "4e", 0.3243, 0.0239, 0.6971], ["N", "4e", 0.3911, 0.2046, 0.3381], ["N", "4e", 0.4478, 0.6889, 0.8898]], "relaxed_in": "r²SCAN", "starting_structure": "a calculated one from the Materials Project"}, "ground_state": {"method": "r²SCAN", "program": "dft", "energy_above_hull_meV_per_atom": 0, "magnetic_order": "none"}, "notes_on_the_results": {"notes": ["The Born charges, as means over directions and each element's atoms, are 2.60 for Sr, 2.12 for Mg, 3.73 for P, −1.93 for O and −2.41 for N. A line's dipole needn't follow from the mean Born charges, since their principal values run from 2.83 to 4.34 for P, from −2.76 to −1.47 for O and from −3.80 to −1.42 for N."]}, "run_times": {"this_property": ["r²SCAN DFPT Γ-point phonons, permittivity and Born charges with their ground state (48 atoms, 18 k-points, further k-points of its own for the field's response): 2.3 min on 16 vCPUs (AMD EPYC)."]}}